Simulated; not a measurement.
{"formula": "In3Ga2Bi4", "space_group": "C2/m", "property": "Bader charges", "method": {"name": "r²SCAN+rVV10, with Bader's analysis of the density", "program": "our DFT code", "known_error": "In our tests on over 100 crystals, our DFT code's and VASP's mean charges of an element differed by 0.01 e in the median, and by about 0.3 e at most, in perchlorates, where our DFT code's match a calculation with all the electrons."}, "notes": ["Sites are numbered by element in the order of the structure's list, and are given only where an element's atoms differ by 0.05 e or more.", "A Bader charge is not an oxidation state: in a salt it's usually smaller, and in an alloy it also counts how the atoms share the space.", "Our own script averages the atoms' charges, and gives any maximum of the density on a bond between two like atoms of a non-metal or metalloid to those atoms.", "Electrons between the atoms, as in an electride, count as an atom's unless the density has a maximum there.", "The values leave out spin–orbit coupling."], "structure": {"cell": {"a": 13.457, "b": 4.354, "c": 10.24, "beta": 122.85}, "sites": [["In", "2a", 0, 0, 0], ["In", "4i", 0.3687, 0, 0.3293], ["Ga", "4i", 0.2945, 0, 0.6532], ["Bi", "4i", 0.0707, 0, 0.3607], ["Bi", "4i", 0.3219, 0, 0.9525]], "relaxed_in": "r²SCAN+rVV10", "starting_structure": "a calculated one from the Alexandria database"}, "values": {"mean_charges_e": {"In": 0.27, "Ga": 0.08, "Bi": -0.24}, "charges_of_unlike_sites_e": {"Bi1": -0.29, "Bi2": -0.2}, "mean_basin_volumes_Å3": {"In": 26.0, "Ga": 20.4, "Bi": 33.3}}, "ground_state": {"method": "r²SCAN+rVV10", "program": "our DFT code", "energy_above_hull_meV_per_atom": 92, "magnetic_order": "none"}, "run_times": {"this_property": ["Our DFT code, r²SCAN+rVV10 single point with Bader charges (9 atoms, 400 k-points): 19 s on 16 vCPUs (Intel Xeon)."]}}